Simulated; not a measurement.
{"property": "how strain changes a hop's barrier", "host": "zinc-blende ZnSe", "formula": "ZnSe", "defect": "Cu on a site of Zn paired with a vacancy of Zn", "symbol": "Cu_Zn–v_Zn", "method": "Plane-wave PAW DFT, in a supercell of 256 sites with one k-point away from Γ, Gaussian smearing of 0.01 eV and no symmetry, at 0 K and without vibrations, dispersion or spin–orbit coupling. The starts are the lowest form and the highest saddle of the lowest path for long-range travel that a search with elastic bands had found in r²SCAN, without strain and with an older build. That path keeps the vacancy within 5.6 Å of the guest. r²SCAN relaxed the atoms to 0.005 eV/Å without strain, and to 0.01 at each strain of the series. The saddle, to twice those forces, came from a minimum-mode search that tested its curvature and order once but not its ends, and was mostly followed by relaxations across that mode and our own Newton steps along it. HSE06 and PBEsol each moved the atoms again, without strain. Each method has its own lattice and elastic constants, and its cutoff's middle is 450 eV in r²SCAN, 390 eV in HSE06 and 390 eV in PBEsol. Each relaxed cell was searched for lower electronic states. A strained one starts from the unstrained structure and magnetic order, so another form may come lower under strain. Dipoles come from the stress less the perfect supercell's, averaged over the defect's own symmetry. Charged formation energies have Kumagai and Oba's correction, with r²SCAN's static permittivity and its slope in the strain. Their dipoles take the band edge's own slope, in place of the program's estimated offset. A barrier is a plain difference of energies.", "known_error": "This kind missed its check against measurements. The main methods missed five measured migration volumes, all small, by 93% of their mean size on average. Only one was in a host with a gap, germanium, where r²SCAN has the right sign but over twice the size. No saddle's anisotropy was checked. A migration volume can depend on the supercell's size, mostly in oxides and Ge. In r²SCAN a larger supercell changed 13 of 77 migration volumes by over 10% and 0.5 Å³, with a median of 19% among those. Ten of them were among the 32 in oxides, and two among the five in Ge.", "definitions": "Strain and stress are positive in tension. The conventional cell's a lies along x and its b in the plane of x and y, and tensors are listed as xx, yy, zz, yz, xz and xy. The elastic dipole is minus the formation energy's slope in the strain, with the atoms' chemical potentials fixed. The relaxation volume is that energy's slope in the pressure, where 1 Å³ is 6.24 meV/GPa. It's the crystal's change of volume at a fixed number of sites. An atom's listed neighbours are only its nearest, and may leave out bonds that are over about a tenth longer. So these volumes and the series leave out the new site that a vacancy's atom may take elsewhere, which its formation volume and enthalpy would include. A charged defect's values depend on where its electrons go, and have the Fermi level tied to the valence band's top unless they name the conduction band. Where a strain splits either edge, dipoles and slopes take its mean. The barrier is the saddle's energy over the lowest form's, which needn't lie beside it, and leaves out the defect's formation. The migration dipole is the saddle's less the mean over the lowest form's orientations, and a positive migration volume means that pressure raises the barrier. Under biaxial strain the crystal is a film on the named plane with a free face, and under uniaxial stress a bar along the named direction with free sides, both by linear elasticity. Slopes are for the printed orientation under each equivalent plane or direction. The series takes at each sign the one that lowers the energy most, as if the defect could turn, and does so for the form and the saddle separately, so it gives the easiest copy of this hop, which needn't be enough for long-range travel. The barrier's slopes hold only while a strain splits the lowest form's orientations by less than kT.", "notes": ["The guest and the vacancy have formal charges of one sign, so the pair may not stay together.", "This charge needn't be the stable one at a given Fermi level.", "In r²SCAN the correction for the charge's images gives +5 Å³ of the relaxation volume of the lowest form, which is less sure for that."], "host_crystal": {"space_group": "F-43m", "a_b_c_Å": {"r²SCAN": [5.667, 5.667, 5.667], "HSE06": [5.701, 5.701, 5.701], "PBEsol": [5.634, 5.634, 5.634]}, "volume_per_atom_Å3": {"r²SCAN": 22.74, "HSE06": 23.16, "PBEsol": 22.35}, "bulk_modulus_GPa": {"r²SCAN": 65, "HSE06": 62, "PBEsol": 65}, "elastic_constants_in_r²SCAN_GPa": {"C11": 90, "C12": 53, "C44": 41}, "band_gap_eV": {"r²SCAN": 1.88, "HSE06": 2.34, "PBEsol": 1.24}, "gap_under_pressure_meV_per_GPa": {"r²SCAN": 65.6, "HSE06": 72.1, "PBEsol": 60.9}}, "lowest_form": {"charge": -3, "net_spin_μB": 0, "structure_in_r²SCAN": {"point_group_within_0.04_Å": "m", "in_words": "One Cu has 4 Se at 2.36 to 2.44 Å, and lies on a site of Zn, which in the perfect crystal has 4 neighbours at a mean 2.45 Å. A site of Zn, which in the perfect crystal has 4 neighbours at a mean 2.45 Å, is empty, with 4 Se at 2.29 to 2.31 Å from its middle.", "nearest_atoms_Å": ["Cu 1.38 -1.38 -0.04", "Se -0.05 0.05 -1.26", "Se -0.04 2.71 1.38", "Se -2.72 2.72 -1.29", "Se -2.71 0.04 1.38", "Se 2.83 -2.83 -1.34", "Se 2.82 -0.06 1.43", "Se 0.06 -2.82 1.43"]}, "Bader_charges_and_volumes_in_r²SCAN": "Cu +0.40 e and 15.5 Å³; the perfect host's Se -0.84 e and 30.9 Å³; the perfect host's Zn +0.84 e and 14.6 Å³", "elastic_dipole_eV": {"r²SCAN": [-6.2, -6.2, -6.0, 0.0, 0.0, 0.1], "HSE06": [-4.9, -4.9, -4.7, 0.0, 0.0, 0.1], "PBEsol": [-7.8, -7.8, -7.7, 0.1, -0.1, 0.2]}, "relaxation_volume_Å3": {"r²SCAN": -15.0, "HSE06": -12.4, "PBEsol": -19.1}, "relaxation_volume_with_the_Fermi_level_at_the_conduction_band_Å3": {"r²SCAN": -46.5, "HSE06": -47.1, "PBEsol": -48.4}}, "saddle": {"charge": -3, "net_spin_μB": 0, "structure_in_r²SCAN": {"point_group_within_0.04_Å": "m", "in_words": "One Cu has 4 Se at 2.37 to 2.41 Å, and lies on a site of Zn, which in the perfect crystal has 4 neighbours at a mean 2.45 Å. One Zn lies between the sites, with 1 Se at 2.29 Å and 2 Se at 2.72 Å. A site of Zn, which in the perfect crystal has 4 neighbours at a mean 2.45 Å, is empty, with 3 Se at 2.29 to 2.38 Å and 1 Se at 2.63 Å from its middle. A second has the same distances.", "nearest_atoms_Å": ["Zn -0.45 1.17 -0.44", "Cu 1.14 -2.34 1.14", "Se -0.29 -1.11 -0.29", "Se -3.08 -0.75 2.38", "Se 2.38 -0.75 -3.08", "Se -0.35 1.97 2.32", "Se 2.32 1.97 -0.35", "Se -0.38 2.00 -3.03", "Se -3.03 2.00 -0.38", "Se 2.47 -0.86 2.47", "Se 2.49 -3.68 -0.34", "Se -0.34 -3.68 2.49"]}, "Bader_charges_and_volumes_in_r²SCAN": "Cu +0.42 e and 15.2 Å³; Zn +0.86 e and 14.4 Å³", "elastic_dipole_eV": {"r²SCAN": [-7.9, -3.5, -7.9, 0.0, 1.4, 0.0], "HSE06": [-6.5, -2.1, -6.5, 0.0, 1.4, 0.0], "PBEsol": [-9.6, -5.3, -9.6, 0.0, 1.5, 0.0]}, "relaxation_volume_Å3": {"r²SCAN": -15.7, "HSE06": -13.0, "PBEsol": -20.0}, "relaxation_volume_with_the_Fermi_level_at_the_conduction_band_Å3": {"r²SCAN": -47.3, "HSE06": -47.6, "PBEsol": -49.3}}, "hop": {"largest_moves_between_its_ends": "Zn by (-2.6, 0.0, 2.6) Å", "barrier_eV": {"r²SCAN": 1.21, "HSE06": 1.23, "PBEsol": 1.16}, "migration_dipole_eV": {"r²SCAN": [-1.8, 2.6, -1.8, 0.0, 1.4, 0.0], "HSE06": [-1.7, 2.8, -1.7, 0.0, 1.4, 0.0], "PBEsol": [-1.8, 2.5, -1.8, 0.0, 1.5, 0.0]}, "migration_volume_Å3": {"r²SCAN": -0.7, "HSE06": -0.5, "PBEsol": -0.9}, "slopes_of_the_barrier": {"meV_per_%_of_biaxial_strain": {"(0 0 1), (1 0 0)": {"r²SCAN": -30, "HSE06": -30, "PBEsol": -28}, "(0 1 0)": {"r²SCAN": 66, "HSE06": 65, "PBEsol": 65}}, "meV_per_%_of_strain_under_uniaxial_stress": {"[1 1 0], [1 -1 0], [0 1 1], [0 1 -1]": {"r²SCAN": -15, "HSE06": -15, "PBEsol": -14}, "[1 0 -1]": {"r²SCAN": 47, "HSE06": 47, "PBEsol": 48}, "[1 0 1]": {"r²SCAN": 20, "HSE06": 19, "PBEsol": 18}}}, "classical_rates_with_an_assumed_prefactor_of_1e13_per_s": {"at_400_°C": {"log10_of_hops_per_s": {"r²SCAN": 3.9, "HSE06": 3.8, "PBEsol": 4.3}, "factor_at_1_GPa_of_pressure": {"r²SCAN": 1.1, "HSE06": 1.1, "PBEsol": 1.1}, "range_of_the_methods_in_decades": 0.5}}}, "agreement_of_the_methods": "Each of the defect's volumes and slopes has 3 methods. Of the 10 that aren't close to zero, they agree on every sign, and their range is a median 7% of the largest size.", "series_in_r²SCAN": {"hydrostatic_pressure": {"volume_change_%": [-1.5, 0.0, 1.5], "pressure_GPa": [1.01, 0.0, -0.94], "lowest_form": {"mean_distance_from_Cu_to_its_4_nearest_Se_Å": [2.407, 2.42, 2.432], "mean_distance_from_an_empty_site_of_Zn_to_its_neighbours_Å": [2.266, 2.307, 2.345]}, "saddle": {"mean_distance_from_Cu_to_its_4_nearest_Se_Å": [2.381, 2.393, 2.406], "mean_distance_from_an_empty_site_of_Zn_to_its_neighbours_less_any_that_has_left_its_site_Å": [2.382, 2.411, 2.444]}, "barrier_eV": [1.204, 1.21, 1.212]}, "biaxial_strain_on_(0 0 1)_unless_another_is_named": {"strain_%": [-2.0, -1.0, 0.0, 1.0, 2.0], "stress_GPa": [-1.73, -0.84, 0.0, 0.78, 1.52], "volume_change_per_unit_strain": 0.83, "lowest_form": {"plane": ["(0 0 1)", "(0 0 1)", null, "(0 1 0)", "(0 1 0)"], "mean_distance_from_Cu_to_its_4_nearest_Se_Å": [2.408, 2.413, 2.42, 2.427, 2.434], "mean_distance_from_an_empty_site_of_Zn_to_its_neighbours_Å": [2.268, 2.285, 2.307, 2.329, 2.352]}, "saddle": {"plane": ["(0 1 0)", "(0 1 0)", null, "(0 0 1)", "(0 0 1)"], "mean_distance_from_Cu_to_its_4_nearest_Se_Å": [2.38, 2.386, 2.393, 2.401, 2.408], "mean_distance_from_an_empty_site_of_Zn_to_its_neighbours_less_any_that_has_left_its_site_Å": [2.381, 2.395, 2.411, 2.429, 2.447]}, "barrier_eV": [1.074, 1.144, 1.21, 1.175, 1.126]}, "uniaxial_stress_along_[1 1 0]_unless_another_is_named": {"strain_%": [-1.0, 0.0, 1.0], "stress_GPa": [-0.83, 0.0, 0.8], "volume_change_per_unit_strain": 0.42, "lowest_form": {"direction": ["[1 -1 0]", null, "[1 0 -1]"], "mean_distance_from_Cu_to_its_4_nearest_Se_Å": [2.416, 2.42, 2.423], "mean_distance_from_an_empty_site_of_Zn_to_its_neighbours_Å": [2.296, 2.307, 2.319]}, "saddle": {"direction": ["[1 0 -1]", null, "[1 1 0]"], "mean_distance_from_Cu_to_its_4_nearest_Se_Å": [2.39, 2.393, 2.397], "mean_distance_from_an_empty_site_of_Zn_to_its_neighbours_less_any_that_has_left_its_site_Å": [2.402, 2.411, 2.42]}, "barrier_eV": [1.164, 1.21, 1.194]}}, "run_times": ["r²SCAN relaxation and search for lower states of the perfect supercell, in the DFT code (256 atoms): 343 s on 32 vCPUs (Intel Xeon).", "r²SCAN relaxation and search for lower states, in the DFT code (255 atoms): 822 s on 32 vCPUs (AMD EPYC 9755).", "r²SCAN relaxations and searches for lower states under strain of the perfect supercell, in the DFT code, 6 runs (256 atoms): 743 to 1,732 s each on 32 vCPUs (AMD EPYC 9755, Intel Xeon 6975P-C).", "r²SCAN relaxations and searches for lower states under strain, in the DFT code (255 atoms): 5,343 s on 32 vCPUs (Intel Xeon 6975P-C).", "r²SCAN saddle search and search for lower states, in the DFT code (255 atoms): 2,989 s on 32 vCPUs (AMD EPYC 9755).", "r²SCAN saddle searches and searches for lower states under strain, in the DFT code (255 atoms): 7,995 s on 32 vCPUs (AMD EPYC 9755).", "HSE06 relaxation and search for lower states of the perfect supercell, in the DFT code (256 atoms): 89 s on one H100.", "HSE06 relaxation and search for lower states, in the DFT code (255 atoms): 113 s on one H100.", "HSE06 saddle search and search for lower states, in the DFT code (255 atoms): 112 s on one H100.", "PBEsol relaxation and search for lower states of the perfect supercell, in the DFT code (256 atoms): 365 s on 32 vCPUs (AMD EPYC 9755).", "PBEsol relaxation and search for lower states, in the DFT code (255 atoms): 361 s on 32 vCPUs (Intel Xeon 6975P-C).", "PBEsol saddle search and search for lower states, in the DFT code (255 atoms): 485 s on 32 vCPUs (AMD EPYC 9755)."]}